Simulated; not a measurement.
{"formula": "SiC", "space_group": "P6_3mc", "property": "electric field gradients and quadrupole couplings", "method": {"name": "r²SCAN", "program": "our DFT code", "known_error": "In our tests on 74 crystals, 83 quadrupole couplings of various elements lay typically 10% from the measured ones, and within 25% four times in five, though small ones can be far off."}, "notes": ["The gradients are for atoms at rest. Vzz is the tensor's principal value of largest size.", "The remaining notes are on the crystal's structure and ground state.", "The gap in r²SCAN is typically 20 to 30% too narrow, by our tests."], "caution": "The crystal's structure or ground state is in some doubt; see the notes after the results.", "structure": {"cell": {"a": 3.075, "c": 5.048}, "sites": [["Si", "2b", "1/3", "2/3", 0], ["C", "2b", "1/3", "2/3", 0.3758]], "relaxed_in": "r²SCAN", "starting_structure": "a measured one from the Crystallography Open Database"}, "values": {"sites": {"Si": {"Vzz_1e21_V_per_m2": 0.34, "asymmetry": 0.0}, "C": {"Vzz_1e21_V_per_m2": 0.2, "asymmetry": 0.0, "Vzz_axis": "along c (towards a neighbouring Si)"}}}, "ground_state": {"method": "r²SCAN", "program": "our DFT code", "energy_above_hull_meV_per_atom": 0, "magnetic_order": "none"}, "notes_on_the_results": {"notes": ["By Löwdin's projections, C's p orbital along the axis of Vzz holds 1.28 electrons, and the two across it 1.29 each on average. These counts move charge from anions to cations, so they compare only between sites with like neighbours, and to about 0.03 electron. So small an imbalance says little about the gradient.", "The remaining notes are on the crystal's structure and ground state.", "Another structure of this formula is level with the crystal within the error of its estimate. The estimate rests on a stored DFT result in VASP's r²SCAN, shifted by a fit to the scale of our DFT code's r²SCAN. Only the shift depends on a structure that a learned potential relaxed."]}, "run_times": {"this_property": ["Our DFT code, r²SCAN single point with electric field gradients (4 atoms, 1,152 k-points): 3 s on 4 vCPUs (Intel Xeon).", "Our DFT code, r²SCAN single point (4 atoms, 1,152 k-points): 3 s on 4 vCPUs (Intel Xeon).", "Together these used 24 vCPU-seconds."]}}